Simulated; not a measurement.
{"formula": "FeTeSe", "space_group": "Pmn2_1", "property": "Bader charges", "method": {"name": "r²SCAN, with Bader's analysis of the density", "program": "our DFT code", "known_error": "In our tests on over 100 crystals, our DFT code's and VASP's mean charges of an element differed by 0.01 e in the median, and by about 0.3 e at most, in perchlorates, where our DFT code's match a calculation with all the electrons."}, "notes": ["A Bader charge is not an oxidation state: in a salt it's usually smaller, and in an alloy it also counts how the atoms share the space.", "Our own script averages the atoms' charges, and gives any maximum of the density on a bond between two like atoms of a non-metal or metalloid to those atoms.", "Electrons between the atoms, as in an electride, count as an atom's unless the density has a maximum there.", "The values leave out spin–orbit coupling.", "The remaining notes are on the crystal's structure and ground state.", "Without a U, r²SCAN can turn an insulating sulfide or selenide with moments into a metal, as r²SCAN did GaV₄S₈ in our tests, though most such metals had no gap in HSE06 either.", "r²SCAN can give a metal moments that are too large, or that the real one lacks, and can choose the wrong order."], "structure": {"cell": {"a": 3.887, "b": 6.415, "c": 5.379}, "sites": [["Fe", "2a", 0, 0.2335, 0], ["Te", "2a", 0, 0.6256, 0.1841], ["Se", "2a", 0, 0.8793, 0.7942]], "relaxed_in": "r²SCAN", "starting_structure": "a calculated one from the Open Quantum Materials Database"}, "values": {"mean_charges_e": {"Fe": 0.83, "Te": -0.19, "Se": -0.63}, "mean_basin_volumes_Å3": {"Fe": 12.4, "Te": 29.1, "Se": 25.6}}, "ground_state": {"method": "r²SCAN", "program": "our DFT code", "energy_above_hull_meV_per_atom": 111, "magnetic_order": "antiferromagnetic"}, "run_times": {"this_property": ["Our DFT code, r²SCAN single point with Bader charges (6 atoms, 672 k-points, spin-polarised): 2.5 min on 16 vCPUs (Intel Xeon)."]}}